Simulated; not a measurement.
{"formula": "RbHIF7", "space_group": "P-1", "property": "band gap under pressure", "method": {"name": "r²SCAN, from cells of slightly less and more volume with the shape and atoms relaxed, at 0 K", "program": "dft", "known_error": "In our tests of r²SCAN on nine mostly stiff crystals without moments, the gap's dE/d ln V was on average 1.0 eV from the measured one and its dE/dP 7 meV per GPa, though a soft crystal's error per GPa can be many times that."}, "notes": ["The slopes leave out spin–orbit coupling, which can change them.", "The remaining notes are on the crystal's structure and ground state.", "The gap of a halide in r²SCAN is typically 25 to 35% too narrow, by our tests.", "With spin–orbit coupling a gap in r²SCAN is usually too narrow, so it needn't be nearer the real one than the gap without."], "caution": "Some of these results are doubtful; see the notes after them.", "values": {"gap_slope_with_pressure_meV_per_GPa": -21.8, "gap_slope_with_log_volume_eV": 0.37, "least_direct_gap_slope_with_log_volume_eV": 0.25, "hydrostatic_bulk_modulus_GPa": 16.9}, "structure": {"cell": {"a": 5.12, "b": 7.986, "c": 8.152, "alpha": 110.05, "beta": 105.22, "gamma": 92.75}, "sites": [["Rb", "2i", 0.1573, 0.3304, 0.2337], ["H", "2i", 0.1906, 0.7081, 0.5563], ["I", "2i", 0.3086, 0.1502, 0.7447], ["F", "2i", 0.0498, 0.8382, 0.5275], ["F", "2i", 0.117, 0.3406, 0.8565], ["F", "2i", 0.2131, 0.0325, 0.8995], ["F", "2i", 0.2797, 0.611, 0.5902], ["F", "2i", 0.4001, 0.9936, 0.2865], ["F", "2i", 0.4239, 0.7247, 0.0319], ["F", "2i", 0.4972, 0.3181, 0.6775]], "relaxed_in": "r²SCAN", "starting_structure": "a guess, made by putting other elements into another crystal's structure, and relaxing or resizing it with learned potentials"}, "ground_state": {"method": "r²SCAN", "program": "dft", "energy_above_hull_meV_per_atom": 0, "band_gap_eV": 5.42, "band_gap_with_spin_orbit_eV": 5.06, "magnetic_order": "none"}, "notes_on_the_results": {"notes": ["With 2% less and more volume (steps of 0.02 in ln V), and the shape and atoms relaxed, the pressure changes by +0.36 and −0.31 GPa, which is a bulk modulus of 16.9 GPa. Each 1% of volume changes a by 0.42%, b by 0.31% and c by 0.31%, and the angles too.", "The r²SCAN gap changes by −8 meV when squeezed and by +7 meV when stretched, so dE/d ln V is 0.37 eV and dE/dP is −21.8 meV per GPa.", "The least direct gap changes by −6 meV when squeezed and by +4 meV when stretched, so its dE/d ln V is 0.25 eV and its dE/dP is −14.7 meV per GPa.", "A slope of under 1 eV in the volume is within the method's error, so even its sign is unsure."]}, "run_times": {"this_property": ["r²SCAN relaxation in a fixed cell, 11 runs (20 atoms, 144 k-points): from 29 s (4 steps) to 2.1 min (7 steps) on 16 vCPUs (Intel Xeon), summing to 10 min.", "r²SCAN single point with band energies, 3 runs (20 atoms, 45 k-points): from 10 s (bands at 82 k-points) to 19 s (bands at 64 k-points) on 16 vCPUs (Intel Xeon), summing to 42 s.", "Together these used 3.0 vCPU-hours."]}}